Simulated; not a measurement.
{"formula": "Cs3SI", "space_group": "Pnma", "property": "orbital make-up of the electronic states", "method": {"name": "r²SCAN+rVV10, with Löwdin's projections of the states", "program": "our DFT code", "known_error": "In our tests on 61 crystals, our DFT code and VASP agreed within 0.05 eV on a centre and 1 point on a share nine times in ten, but another choice of orbitals often changes a share by 10 to 60% of itself, and typically moves a centre by 0.1 eV, or by 0.3 for an early metal's d and 0.7 for a metal's p."}, "notes": ["Our DFT code projects the states on free atoms' orbitals, made orthogonal by Löwdin's method, and our own script averages over energy, so counts and shares are approximate.", "A shell's centre is the mean energy of the middle 80% of its filled states, over all its element's atoms, and its marks are the means around their 10% and 90% points. Its count includes its share of the bonds, so a formally empty shell has one too.", "Energies are from the valence-band top, and states are counted down to −17 eV. A shell may have gaps between its marks, so its centre is a mean and needn't be a level. Weight in a distant band can pull a mark far out, and the centre too.", "The shares of the highest filled and the lowest empty state are means over any states that are degenerate with them. Those within 0.3 eV can differ, since a flatter band nearby can outweigh that state.", "The empty d shell of Cs isn't projected on, so the other atoms' shares take in part of that weight.", "These states are calculated without spin–orbit coupling, which would split Cs 5p and I 5p.", "The remaining notes are on the crystal's structure and ground state.", "The gap in r²SCAN+rVV10 is typically 20 to 30% too narrow, by our tests."], "caution": "Some of these results are doubtful; see the notes after them.", "values": {"filled_shells": {"Cs 5p": {"electrons_per_atom": 6.0, "centre_eV": -8.5, "lower_mark_eV": -8.9, "upper_mark_eV": -8.1}, "S 3p": {"electrons_per_atom": 5.4, "centre_eV": -0.18, "lower_mark_eV": -0.4, "upper_mark_eV": 0.0}, "I 5p": {"electrons_per_atom": 5.7, "centre_eV": -2.55, "lower_mark_eV": -2.8, "upper_mark_eV": -2.3}}, "shares_within_0.3_eV_of_the_valence_band_top_percent": {"S 3p": 90, "the rest": 10}, "shares_within_0.3_eV_of_the_conduction_band_bottom_percent": {"S 3p": 3, "I 5p": 1, "the rest": 96}, "shares_of_the_highest_filled_state_percent": {"S 3p": 90, "the rest": 9}, "shares_of_the_lowest_empty_state_percent": {"S 3p": 1, "the rest": 99}}, "structure": {"cell": {"a": 9.014, "b": 5.367, "c": 19.74}, "sites": [["Cs", "4c", 0.0145, 0.25, 0.091], ["Cs", "4c", 0.1623, 0.25, 0.7023], ["Cs", "4c", 0.3693, 0.25, 0.9562], ["S", "4c", 0.2681, 0.25, 0.5444], ["I", "4c", 0.1371, 0.25, 0.3034]], "relaxed_in": "r²SCAN+rVV10", "starting_structure": "a calculated one from the Alexandria database"}, "ground_state": {"method": "r²SCAN+rVV10", "program": "our DFT code", "energy_above_hull_meV_per_atom": 35, "magnetic_order": "none"}, "notes_on_the_results": {"notes": ["The highest energy at which Cs 5p holds most of the states is −7.95 eV, and the next band begins 5.05 eV above that.", "The rest of the states lies in shells that aren't named, such as most elements' outer s, or in no orbital, as between the atoms. At the conduction-band bottom it is so large that the named shells are a poor description. Most metals' empty p shells aren't projected on, so their neighbours' counts and shares take in part of that weight."]}, "run_times": {"this_property": ["Our DFT code, r²SCAN+rVV10 single point with density of states (20 atoms, 45 k-points, 198-point k-mesh for the density of states): 63 s on 16 vCPUs (Intel Xeon)."]}}